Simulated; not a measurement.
{"material": "amorphous SiO₂/largely crystalline HfO₂ with an oxide layer of 75% B and 25% Ti", "family": "dipole layers between amorphous silica and largely crystalline hafnia", "design": {"dopant": "B", "codopant": "Ti", "share": 25}, "added_cations_1e14_per_cm2": {"B": 5.44, "Ti": 1.81}, "method": "Learned potentials made this structure. NEP89 quenched the two films, and PET-MAD relaxed them, and then, with every mass set to 25 u, melted the middle of the stack at 5000 K, held it at 3200 K for 4.5 ps, cooled it to 1400 K in 9 ps and then to 100 K, and relaxed it. r²SCAN at 500 eV (PAW, Γ point, dipole correction) then relaxed it for up to 12 steps, towards 0.12 eV/Å. Atoms tagged 0 stayed where the potentials put them, and those tagged 2 moved as one body. The undoped stacks' and crystalline oxides' values were calculated beforehand in the DFT code, with the same PAW files. A threshold shift is the vacuum step of a blank, which is the same stack with a layer of HfO₂, less this stack's.", "check_against_measurements": "This method missed its check: for six elements, differences between mean shifts were 0.32 V off, where 0.25 was allowed and predicting no change gives 0.44. That supports a large change's direction, and not its size. The other quantities are unchecked. No measured shift was compared for B. Measured with Ti alone, in other stacks: about +0.25 V for 1 nm of its oxide (Maeng et al., Applied Physics Letters 96, 082905, 2010).", "limits": "There is no silicon channel, gate metal or fixed charge, and the layer was put at the interface by hand. The potentials have no explicit long-range electrostatics. PET-MAD's energies favour large dipoles more than r²SCAN's do, so it probably exaggerates differences between layers. The slab's free faces can set its gap. The melt's height is fixed by an assumed volume for each oxide, which the added thickness mostly repeats.", "note": "This is one small glass. Its step scatters from glass to glass by 0.6 to 1.2 V, depending on the layer, so only the mean of many is a prediction. A state's shares are as the DFT code divides it among the atoms, and another division would give other shares.", "zero_of_the_shifts": "The blank only adds HfO₂ to HfO₂, which should shift nothing, yet its vacuum step lies 0.26 ± 0.05 V from that of the stack with no layer, for an unknown cause. So the zero of these shifts is unsure by about that much, and those from the blank were mostly more negative than the measured ones. This layer's mean shift is negative from the blank and positive from the stack with no layer, so the calculation doesn't show which way it moves a threshold.", "threshold_shift_of_all_cells_V": {"mean": -0.088, "standard_error": 0.072, "cells": 128, "mean_from_the_stack_with_no_layer": 0.177}, "r2SCAN": {"vacuum_step_hafnia_less_silica_eV": -2.108, "slab_gap_eV": 3.048, "highest_filled_state_shares": {"O": 0.94, "Si": 0.01, "Hf": 0.02, "B": 0.03, "Ti": 0.0}, "lowest_empty_state_shares": {"O": 0.19, "Si": 0.0, "Hf": 0.05, "B": 0.0, "Ti": 0.75}, "threshold_shift_V": 0.49, "largest_force_left_eV_per_angstrom": 0.112, "dopants": {"B": {"effective_coordination_number": 3.08, "oxygen_bond_angstrom": 1.378, "share_of_its_oxygens_on_Si": 0.38, "share_of_its_oxygens_on_Hf": 0.56}, "Ti": {"effective_coordination_number": 4.47, "oxygen_bond_angstrom": 1.892, "share_of_its_oxygens_on_Si": 0.11, "share_of_its_oxygens_on_Hf": 0.89}}, "Si_O_Si_bridges": 43, "oxygens_on_one_Si": 10, "O_O_bonds": 0}, "structure_from_the_learned_potentials": {"cell_angstrom": [10.5, 10.5, 29.0], "elements": "O O O O O O Si Si O Si Si O Si Si O O O Si O O O O O Si O Si O O O O O O Si O O Si Si Si O Si O O O O Si O O O Si O O Si Si Si O Si O O O Si O Si O O O Si O O O Si O O O Hf O Hf O O Hf O O O O O Hf Hf O O O O O O Hf O Hf O O O O Hf O O O O O O Hf Hf Hf Hf O O Hf O O O Hf Hf O O O Hf O O O Hf Hf Hf O Hf O O O Hf Hf O O Hf O O O O O Hf O B B O O B B Ti Ti B B O O O O O O O O O O", "tags": "010010110101110000001111100001100101110110010101000011100010001111111111211221122212122212112112111122211112121122222122212122222121121112112111111111111111111111111", "positions_angstrom": [[6.141, 8.973, 7.526], [7.066, 6.266, 15.111], [9.391, 1.949, 9.286], [10.166, 5.298, 6.48], [0.74, 7.714, 10.11], [6.963, 2.756, 8.639], [8.346, 3.193, 9.412], [0.64, 8.359, 13.902], [1.742, 6.793, 5.708], [4.773, 8.745, 10.6], [8.683, 5.002, 7.086], [8.619, 0.257, 11.237], [8.134, 5.166, 11.451], [3.87, 0.666, 11.969], [5.403, 3.307, 6.681], [3.148, 7.397, 7.885], [1.824, 9.548, 8.209], [3.17, 6.574, 6.48], [3.683, 3.306, 8.659], [4.172, 9.455, 9.276], [3.863, 1.591, 10.605], [9.621, 3.471, 15.225], [8.674, 8.228, 10.737], [3.742, 3.199, 10.371], [4.666, 7.118, 10.51], [0.199, 6.823, 6.23], [8.494, 9.266, 6.802], [4.538, 7.1, 5.752], [6.724, 8.22, 5.231], [0.637, 0.822, 11.112], [1.56, 3.942, 14.089], [7.877, 6.436, 6.865], [0.592, 8.653, 8.796], [2.679, 3.595, 11.625], [10.077, 9.801, 9.28], [9.828, 0.654, 10.183], [10.017, 7.37, 11.136], [4.596, 3.849, 15.512], [7.638, 0.006, 9.04], [7.796, 9.584, 10.46], [1.855, 8.452, 18.641], [3.407, 5.007, 6.732], [8.854, 4.558, 8.66], [9.554, 5.828, 11.062], [5.357, 8.448, 6.169], [6.956, 5.908, 10.625], [4.016, 9.436, 6.511], [0.133, 1.924, 13.423], [8.147, 7.855, 6.02], [7.968, 3.675, 6.401], [6.979, 1.038, 6.693], [7.304, 10.127, 7.514], [0.924, 0.722, 12.714], [5.433, 5.703, 10.159], [2.246, 8.318, 14.177], [4.506, 4.257, 7.648], [0.11, 7.644, 7.632], [5.345, 5.358, 8.561], [6.696, 10.396, 13.849], [3.329, 9.028, 7.96], [9.567, 7.525, 5.252], [6.842, 2.643, 7.029], [8.154, 3.607, 10.969], [10.463, 7.693, 15.202], [3.937, 9.548, 11.738], [0.512, 2.86, 14.686], [4.876, 4.309, 10.786], [2.532, 0.879, 12.864], [6.308, 9.176, 10.856], [2.903, 4.127, 13.173], [0.124, 7.548, 12.611], [0.388, 9.912, 13.502], [10.346, 3.62, 23.767], [3.392, 9.677, 18.011], [7.048, 7.85, 19.615], [10.344, 10.31, 22.242], [5.095, 9.192, 21.954], [6.827, 5.293, 20.079], [5.283, 6.622, 19.697], [5.094, 6.47, 21.755], [5.095, 3.94, 21.945], [6.843, 3.62, 23.765], [2.341, 3.088, 19.166], [8.594, 9.195, 21.949], [5.213, 1.422, 19.673], [6.845, 5.058, 22.235], [10.347, 6.426, 23.707], [10.342, 1.176, 23.719], [6.954, 2.592, 19.94], [1.594, 9.19, 21.95], [10.364, 5.346, 20.059], [5.186, 5.614, 17.899], [1.594, 7.718, 23.339], [3.326, 0.303, 19.854], [1.265, 1.597, 19.712], [8.596, 3.945, 21.953], [4.095, 3.349, 14.048], [6.883, 2.274, 13.933], [8.271, 0.589, 15.524], [5.248, 7.111, 16.441], [5.102, 1.219, 21.758], [8.595, 6.472, 21.752], [3.342, 8.866, 23.769], [6.786, 0.035, 20.129], [8.22, 8.877, 14.696], [10.102, 2.556, 19.648], [6.747, 3.952, 18.312], [1.595, 2.471, 23.344], [8.706, 6.455, 19.468], [5.094, 7.719, 23.342], [3.427, 5.656, 20.069], [4.492, 7.554, 14.357], [10.347, 5.056, 22.236], [3.345, 6.423, 23.711], [1.599, 6.467, 21.753], [10.343, 8.867, 23.766], [3.345, 10.304, 22.241], [8.604, 7.417, 15.887], [6.844, 6.426, 23.71], [6.845, 8.868, 23.768], [8.596, 1.225, 21.758], [10.393, 9.199, 18.582], [1.597, 3.938, 21.949], [5.164, 1.22, 12.715], [3.346, 3.617, 23.766], [3.346, 5.056, 22.236], [8.594, 7.722, 23.337], [5.096, 2.472, 23.34], [3.347, 1.175, 23.71], [8.52, 1.413, 19.515], [1.591, 1.218, 21.761], [1.991, 5.605, 17.975], [10.284, 7.832, 19.996], [6.845, 10.31, 22.243], [7.932, 2.514, 15.599], [10.32, 0.022, 20.13], [1.116, 1.906, 15.884], [8.595, 2.472, 23.344], [1.072, 0.52, 17.883], [3.578, 8.381, 16.24], [6.849, 1.178, 23.718], [3.458, 3.569, 16.612], [4.864, 3.186, 18.827], [1.463, 6.553, 19.617], [5.347, 0.096, 18.092], [6.894, 5.834, 13.792], [7.749, 10.14, 14.69], [7.974, 2.426, 17.682], [8.476, 10.15, 18.29], [6.263, 1.157, 13.5], [1.74, 1.029, 16.688], [3.261, 4.32, 18.257], [6.799, 9.344, 18.497], [4.467, 6.135, 13.874], [3.346, 8.146, 14.886], [5.685, 5.848, 13.202], [2.974, 0.512, 16.556], [3.316, 5.7, 13.201], [6.842, 8.252, 16.883], [4.547, 5.496, 15.307], [7.97, 5.381, 13.068], [9.35, 7.665, 17.75], [4.732, 8.126, 18.459], [8.083, 5.41, 17.857], [6.08, 3.51, 16.178]]}, "structure_after_r2SCAN": {"cell_angstrom": [10.5, 10.5, 29.0], "elements": "O O O O O O Si Si O Si Si O Si Si O O O Si O O O O O Si O Si O O O O O O Si O O Si Si Si O Si O O O O Si O O O Si O O Si Si Si O Si O O O Si O Si O O O Si O O O Si O O O Hf O Hf O O Hf O O O O O Hf Hf O O O O O O Hf O Hf O O O O Hf O O O O O O Hf Hf Hf Hf O O Hf O O O Hf Hf O O O Hf O O O Hf Hf Hf O Hf O O O Hf Hf O O Hf O O O O O Hf O B B O O B B Ti Ti B B O O O O O O O O O O", "tags": "010010110101110000001111100001100101110110010101000011100010001111111111211221122212122212112112111122211112121122222122212122222121121112112111111111111111111111111", "positions_angstrom": [[6.141, 8.973, 7.526], [6.906, 6.728, 14.836], [9.391, 1.949, 9.286], [10.166, 5.298, 6.48], [0.724, 7.699, 10.098], [6.963, 2.756, 8.639], [8.347, 3.195, 9.411], [0.509, 8.534, 13.827], [1.742, 6.793, 5.708], [4.749, 8.775, 10.615], [8.683, 5.002, 7.086], [8.621, 0.217, 11.234], [8.121, 5.194, 11.413], [3.809, 0.704, 11.993], [5.403, 3.307, 6.681], [3.148, 7.397, 7.885], [1.824, 9.548, 8.209], [3.17, 6.574, 6.48], [3.683, 3.306, 8.659], [4.172, 9.455, 9.276], [3.884, 1.659, 10.66], [9.532, 3.891, 14.86], [8.589, 8.191, 10.568], [3.744, 3.245, 10.334], [4.676, 7.149, 10.49], [0.199, 6.823, 6.23], [8.494, 9.266, 6.802], [4.538, 7.1, 5.752], [6.724, 8.22, 5.231], [0.626, 0.819, 11.093], [1.454, 4.318, 13.774], [7.877, 6.436, 6.865], [0.592, 8.653, 8.796], [2.583, 3.759, 11.413], [10.077, 9.801, 9.28], [9.816, 0.644, 10.173], [9.943, 7.415, 11.063], [4.498, 4.229, 15.234], [7.638, 0.006, 9.04], [7.755, 9.587, 10.44], [1.78, 8.94, 18.281], [3.407, 5.007, 6.732], [8.854, 4.558, 8.66], [9.561, 5.849, 11.094], [5.357, 8.448, 6.169], [6.977, 5.919, 10.539], [4.016, 9.436, 6.511], [0.111, 2.166, 13.239], [8.147, 7.855, 6.02], [7.968, 3.675, 6.401], [6.979, 1.038, 6.693], [7.304, 10.127, 7.514], [0.868, 0.856, 12.698], [5.432, 5.728, 10.15], [2.127, 8.461, 13.928], [4.506, 4.257, 7.648], [0.11, 7.644, 7.632], [5.345, 5.358, 8.561], [6.84, 10.567, 13.79], [3.329, 9.028, 7.96], [9.567, 7.525, 5.252], [6.842, 2.643, 7.029], [8.158, 3.625, 10.97], [10.447, 7.706, 15.09], [3.867, 9.593, 11.714], [0.429, 3.243, 14.392], [4.897, 4.323, 10.79], [2.47, 0.963, 12.863], [6.272, 9.236, 10.904], [2.82, 4.422, 12.898], [-0.105, 7.835, 12.529], [0.295, 10.134, 13.596], [10.265, 4.195, 23.422], [3.323, 10.166, 17.648], [6.959, 8.392, 19.323], [10.263, 10.885, 21.896], [5.014, 9.767, 21.609], [6.782, 5.836, 19.715], [5.21, 7.16, 19.343], [5.013, 7.045, 21.41], [5.014, 4.515, 21.6], [6.762, 4.196, 23.419], [2.344, 3.634, 18.964], [8.513, 9.77, 21.603], [5.135, 1.934, 19.32], [6.763, 5.634, 21.89], [10.266, 7.001, 23.361], [10.261, 1.752, 23.373], [6.89, 3.134, 19.598], [1.512, 9.765, 21.604], [10.278, 5.904, 19.709], [5.109, 6.113, 17.566], [1.513, 8.293, 22.993], [3.269, 0.818, 19.51], [1.21, 2.145, 19.368], [8.514, 4.52, 21.607], [3.998, 3.662, 13.799], [6.828, 2.459, 13.679], [8.406, 1.038, 15.322], [5.209, 7.547, 16.051], [5.021, 1.794, 21.412], [8.513, 7.048, 21.407], [3.26, 9.441, 23.423], [6.699, 0.589, 19.792], [8.466, 9.237, 14.769], [10.049, 3.096, 19.272], [6.684, 4.477, 17.972], [1.513, 3.046, 22.998], [8.636, 7.028, 19.177], [5.013, 8.294, 22.996], [3.347, 6.207, 19.73], [4.414, 7.89, 14.003], [10.266, 5.632, 21.89], [3.264, 6.999, 23.365], [1.518, 7.042, 21.407], [10.262, 9.443, 23.42], [3.263, 10.88, 21.895], [8.589, 7.59, 15.782], [6.763, 7.002, 23.364], [6.764, 9.444, 23.422], [8.514, 1.8, 21.412], [10.335, 9.737, 18.302], [1.515, 4.513, 21.603], [5.036, 1.179, 12.871], [3.265, 4.193, 23.42], [3.264, 5.631, 21.89], [8.513, 8.298, 22.992], [5.015, 3.048, 22.994], [3.266, 1.751, 23.364], [8.454, 1.956, 19.168], [1.51, 1.793, 21.415], [1.9, 6.08, 17.642], [10.232, 8.406, 19.745], [6.764, 10.886, 21.897], [7.878, 2.916, 15.277], [10.244, 0.59, 19.804], [1.033, 2.431, 15.676], [8.514, 3.047, 22.999], [1.072, 0.993, 17.592], [3.568, 8.855, 15.869], [6.768, 1.753, 23.372], [3.373, 3.97, 16.355], [4.833, 3.713, 18.484], [1.397, 7.084, 19.262], [5.283, 0.604, 17.733], [6.781, 6.123, 13.584], [7.93, 10.464, 14.617], [7.928, 2.962, 17.358], [8.401, 10.663, 17.988], [6.257, 1.26, 13.425], [1.687, 1.499, 16.371], [3.197, 4.833, 17.943], [6.73, 9.847, 18.142], [4.368, 6.446, 13.57], [3.277, 8.476, 14.555], [5.604, 6.113, 12.942], [2.894, 0.957, 16.159], [3.245, 5.987, 12.866], [6.768, 8.669, 16.629], [4.408, 5.871, 15.014], [7.857, 5.489, 13.014], [9.301, 8.186, 17.549], [4.63, 8.645, 18.158], [8.014, 6.022, 17.441], [6.007, 3.944, 15.853]]}, "run_times": ["melt and quench of 2 cells with the learned potential PET-MAD, 64 runs (165 atoms): 2,406 to 5,073 s each on 4 vCPUs (AMD EPYC, Intel Xeon).", "r²SCAN relaxation, 128 runs (165 atoms): 118 to 1,093 s each on 16 vCPUs (AMD EPYC, Intel Xeon).", "HSE06 single point, 4 runs (165 atoms): 463 to 652 s each on 16 vCPUs (AMD EPYC, Intel Xeon)."]}